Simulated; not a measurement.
{"formula": "MoSi2", "space_group": "Pnma", "property": "relaxed structure and formation energy", "method": {"name": "r²SCAN", "program": "dft", "known_error": "On alloys and other crystals with few anions or none in our tests, it missed measured formation enthalpies by 0.05 eV per atom and volumes by 1.5% on average. Its competing phases and elements may have used one too. Put on one zero, their energies agreed within 0.13 meV per atom in nine of ten, but about one magnetic run in fifty ended in another state."}, "notes": ["A learned potential took the relaxation's first steps, and DFT finished it. No distortion of lower symmetry was looked for, except any that an order of spins or orbitals brings, so the crystal may be unstable against one.", "The hull is built from a list of measured and predicted phases of these elements, in the same method. Most of those were relaxed by a learned potential and then loosely by DFT, which in a few left the potential's cell as it was.", "In our tests the cohesive energies of 22 transition metals missed by 0.4 eV per atom on average, and a compound carries its elements' errors in proportion.", "The states at the Fermi level are averaged over about 0.1 eV.", "A label such as Si1 counts that element's sites, in the structure's order.", "The formation energy is relative to bcc Mo and diamond Si."], "values": {"formation_energy_eV_per_atom": -0.463, "energy_above_hull_meV_per_atom": 8, "cohesive_energy_eV_per_atom": 5.45, "band_gap_eV": 0.0, "states_at_fermi_level_per_eV_per_atom": 0.07, "unenhanced_sommerfeld_coefficient_mJ_per_K2_per_mol_of_atoms": 0.18, "density_g_per_cm3": 5.98, "volume_Å3_per_atom": 14.08, "magnetic_order": "none", "dimensions_of_bonding": 3, "is_polar": false, "nearest_neighbours_Å": {"Si–Si": 2.42, "Mo–Si": 2.52}, "neighbours": {"Mo": "9 Si at 2.52 to 2.71 Å and 4 Mo (2 at 3.28 and 2 at 3.33 Å)", "Si1": "5 Si (2 at 2.42, 2 at 2.55 and 1 at 2.93 Å) and 4 Mo (1 at 2.52, 2 at 2.53 and 1 at 2.59 Å)", "Si2": "5 Si (2 at 2.55, 2 at 2.75 and 1 at 2.93 Å) and 5 Mo (2 at 2.58, 2 at 2.63 and 1 at 2.71 Å)"}, "lowest_mixture_of_other_formulas": [{"formula": "Mo3Si4", "space_group": "I4/mmm", "share_of_atoms": 0.778, "formation_energy_eV_per_atom": -0.414, "structure_is_from": "Alexandria"}, {"formula": "Si", "share_of_atoms": 0.222}], "energy_above_that_mixture_meV_per_atom": -141}, "measured": ["Measured on MoSi2 (I4/mmm): Sommerfeld coefficient 0.19 mJ/(K²·mol of atoms) (low-temperature specific heat).", "Measured on MoSi2 (I4/mmm): density 6310 kg/m³, or 6.31 g/cm³ (294 K).", "Measured on MoSi2 (tetragonal, I4/mmm): density 6.2 g/cm³ (293 K).", "Measured on MoSi2 (tetragonal, I4/mmm): density 6.24 g/cm³ (theoretical density).", "Measured on MoSi2 (I4/mmm): formation enthalpy -31 kcal/mol (298 K).", "Measured on MoSi2 (I4/mmm): formation enthalpy -137.1 kJ/mol (298 K, combustion calorimetry).", "Measured on MoSi2 (I4/mmm): formation enthalpy -132 kJ/mol, or -0.455 eV/atom (298 K, Knudsen effusion).", "Measured on Si2Mo (I4/mmm): volume 13.42 Å³/atom (diffraction)."], "structure": {"cell": {"a": 6.05, "b": 3.333, "c": 8.376}, "sites": [["Mo", "4c", 0.2487, 0.25, 0.1739], ["Si", "4c", 0.3649, 0.25, 0.4627], ["Si", "4c", 0.4331, 0.25, 0.8789]], "relaxed_in": "r²SCAN", "before_relaxation": {"source": "a calculated one from the Alexandria database", "space_group": "Pnma", "cell": {"a": 6.079, "b": 3.348, "c": 8.411}, "sites": [["Mo", "4c", 0.2488, 0.25, 0.1741], ["Si", "4c", 0.3652, 0.25, 0.4623], ["Si", "4c", 0.433, 0.25, 0.8777]]}}, "notes_on_the_results": {"notes": ["The crystal lies 8 meV per atom above another structure of this formula, a measured one (COD 1010282) in space group I4/mmm. That structure has a formation energy of −0.471 eV per atom and 13.4 Å³ per atom, and is listed with 3 atoms in its primitive cell. On its own mesh of k-points, that structure's gap is zero in r²SCAN.", "The relaxed crystal is itself among the listed phases, one built by analogy with a form of MoGe₂.", "No lower state came from starting with parallel spins.", "It has no gap, as the valence and conduction bands overlap, by at least 0.54 eV."]}, "run_times": {"relaxation_and_ground_state": ["The learned potential PET-MAD, first guess at the structure, which DFT may not use (12 atoms): 19 s on 4 vCPUs (AMD EPYC).", "r²SCAN single point, 5 runs (12 atoms): from 7 s (60 k-points, spin-polarised) to 14 s (520 k-points) on 4 vCPUs (AMD EPYC), summing to 53 s.", "r²SCAN relaxation, 2 runs (12 atoms): 7 s (520 k-points, 4 steps) and 9 s (240 k-points, 6 steps) on 16 vCPUs (AMD EPYC).", "r²SCAN single point with band energies, 2 runs (12 atoms, 270 k-points): 8 s (bands at 246 k-points) and 12 s (bands at 748 k-points) on 16 vCPUs (AMD EPYC).", "r²SCAN single point with band energies, 2 runs (12 atoms, 270 k-points): 10 s (bands at 14 k-points) and 10 s (bands at 17 k-points) on 4 vCPUs (AMD EPYC).", "Together these used 16 vCPU-minutes."]}}